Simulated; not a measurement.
{"formula": "CaMg6VO8", "space_group": "P4/mmm", "property": "lattice thermal conductivity", "of": {"temperature_K": 300}, "method": {"name": "the phonons' Boltzmann equation with three-phonon, four-phonon and isotope scattering but none by spins, and wave-like tunnelling between branches, on forces from r²SCAN+U", "program": "The DFT code, phono3py 4.13 and FourPhonon 1.3, with our own scripts for the force constants", "known_error": "In our test of r²SCAN near 300 K on 44 crystals that are bonded in three dimensions, it lay typically 13% above single crystals' measured values and 50% above polycrystals', and one in ten was off by a factor of 2. None of those was a metal or a magnet, or held hydrogen."}, "notes": ["Ca and Mg are ordered here on sites with like surroundings, over which a real sample may mix them at random. The conductivity is the ordered model's. Scattering by disorder is left out, so the disordered alloy's may be several times lower, above all where it mixes unlike masses.", "The conductivity is a mean over directions, for the perfect lattice as it is at 0 K, whether or not that survives to this temperature.", "The force constants were fitted to the forces in 34 randomly displaced supercells, with Born charges found by perturbation theory with PBEsol+U, on the crystal as relaxed in that, with a U of 2.4 eV on V.", "The forces are those of the antiferromagnetic state that was calculated, at 0 K. Heat that the spins carry is left out, and so is their scattering of phonons. That scattering would lower the lattice's part, above all where the spins are disordered. In our test at 300 K, MnF₂, MnO and MnTe, and NiO and Fe₂O₃ with a U, came out at 0.7 to 1.4 times their measured conductivities, but Cr₂O₃ at 3.4 times.", "The strongest bonds set the cubic forces' share, which says little of a loosely held atom.", "The carriers' medians are weighted by the heat that each mode carries, and that of the free path needn't be the product of the other two. These medians follow whichever modes still carry the heat, so more scattering can raise them.", "Branches are counted from the lowest at each wavevector.", "The phonons' mesh has 405 wavevectors, and a listed mode's share of the heat is that of all its equivalent wavevectors together. The modes nearest Γ also stand for the longer waves that the mesh misses, so their shares, and those of the lowest frequencies, depend on the mesh.", "Tunnelling between branches is in the conductivity, and is left out of the shares of the heat and of the medians.", "This cell is nearly made up of copies of a smaller one, whose branches it folds together, so tunnelling's share isn't settled. In our test, on structures that a learned potential relaxed and with its forces, practically pure MgO, Si and AlN in cells of 16 to 64 atoms got 11 to 25% less conductivity than in their own cells, and up to 22% of it counted as tunnelling, against under 1%.", "An element's sites are numbered in the order in which the structure lists them.", "The heat capacity and the diffusivity too are the vibrations' alone.", "Wavevectors q are in the reciprocal axes of the conventional cell.", "The remaining notes are on the crystal's structure and ground state.", "In our tests on oxides, the gap in r²SCAN with a U missed measured ones by 0.5 eV on average, and was about as often too wide as too narrow.", "r²SCAN+U can choose the wrong magnetic order, or give one to a crystal that really has none."], "caution": "The crystal's structure or ground state is in some doubt; see the notes after the results.", "structure": {"cell": {"a": 4.327, "c": 8.589}, "sites": [["Ca", "1a", 0, 0, 0], ["Mg", "1b", 0, 0, 0.5], ["Mg", "1d", 0.5, 0.5, 0.5], ["Mg", "4i", 0, 0.5, 0.2574], ["V", "1c", 0.5, 0.5, 0], ["O", "2e", 0, 0.5, 0.5], ["O", "2f", 0, 0.5, 0], ["O", "2g", 0, 0, 0.2651], ["O", "2h", 0.5, 0.5, 0.2552]], "relaxed_in": "r²SCAN+U (U = 1 eV on V)", "starting_structure": "a calculated one from the Materials Project"}, "values": {"conductivity_W_per_m_K": 19, "conductivity_by_axis_W_per_m_K": {"a": 20, "b": 20, "c": 18}, "isotopically_pure_conductivity_W_per_m_K": 19, "conductivity_in_100_nm_grains_W_per_m_K": 10, "conductivity_by_axis_within_one_100_nm_grain_W_per_m_K": {"a": 11, "b": 11, "c": 8.6}, "frequency_below_which_heat_is_carried_in_100_nm_grains_cm-1": {"50%": 160, "90%": 335}, "percent_of_heat_by_the_lowest_three_branches_in_100_nm_grains": 56, "lattice_thermal_diffusivity_mm2_per_s": 6.0, "isochoric_heat_capacity_MJ_per_m3_K": 3.17, "heat_carriers": {"median_free_path_nm": 93, "median_speed_km_per_s": 5.3, "median_lifetime_ps": 18, "percent_of_heat_capacity_that_carries_half_the_heat": 0.47}, "frequency_below_which_heat_is_carried_cm-1": {"50%": 104, "90%": 260}, "percent_of_heat_by_frequency_cm-1": {"0 to 50": 25, "50 to 100": 22, "100 to 150": 23, "150 to 200": 14, "200 to 250": 7, "250 to 300": 3, "300 to 350": 3, "over 350": 4}, "percent_of_heat_by_branch": {"1": 21, "2": 43, "3": 11, "4": 6, "5": 4, "6": 2, "7 to 48": 13}, "modes_that_carry_the_most_heat": [{"branch": 1, "at": "q = (1/9, 0, 0)", "equivalent_wavevectors": 4, "frequency_cm-1": 48, "speed_km_per_s": 5.5, "lifetime_ps": 110, "percent_of_heat": 9.0}, {"branch": 2, "at": "q = (1/9, 0, 1/5)", "equivalent_wavevectors": 8, "frequency_cm-1": 65, "speed_km_per_s": 5.6, "lifetime_ps": 55, "percent_of_heat": 7.4}, {"branch": 2, "at": "q = (1/9, 0, 0)", "equivalent_wavevectors": 4, "frequency_cm-1": 48, "speed_km_per_s": 5.5, "lifetime_ps": 89, "percent_of_heat": 7.3}, {"branch": 1, "at": "q = (0, 0, 1/5)", "equivalent_wavevectors": 2, "frequency_cm-1": 44, "speed_km_per_s": 5.6, "lifetime_ps": 120, "percent_of_heat": 4.2}, {"branch": 2, "at": "q = (0, 0, 1/5)", "equivalent_wavevectors": 2, "frequency_cm-1": 44, "speed_km_per_s": 5.6, "lifetime_ps": 120, "percent_of_heat": 4.2}, {"branch": 2, "at": "q = (1/9, 1/9, 0)", "equivalent_wavevectors": 4, "frequency_cm-1": 68, "speed_km_per_s": 5.6, "lifetime_ps": 50, "percent_of_heat": 3.5}, {"branch": 3, "at": "q = (1/9, 1/9, 1/5)", "equivalent_wavevectors": 8, "frequency_cm-1": 130, "speed_km_per_s": 8.8, "lifetime_ps": 11, "percent_of_heat": 3.3}, {"branch": 2, "at": "q = (1/9, 0, 2/5)", "equivalent_wavevectors": 8, "frequency_cm-1": 99, "speed_km_per_s": 5.3, "lifetime_ps": 30, "percent_of_heat": 2.8}], "heat_capacity_weighted_anharmonic_linewidth_percent_of_frequency": 1.5, "cubic_forces_at_classical_thermal_displacements_percent_of_harmonic": 13, "four_phonon_percent_of_heat_carrying_phonons_scattering": 8, "tunnelling_percent_of_conductivity": null}, "ground_state": {"method": "r²SCAN+U", "program": "dft", "energy_above_hull_meV_per_atom": 77, "magnetic_order": "antiferromagnetic"}, "notes_on_the_results": {"notes": ["The conductivity would be 14% higher without four-phonon scattering, and unchanged in the relaxation-time approximation.", "Our own correction for the longest sound waves, which phono3py's mesh samples poorly, gives 17% of the conductivity.", "The grains' walls are taken to scatter every phonon. The conductivity in grains includes 0.73 W/(m K) of tunnelling, which was calculated again with the walls' scattering added to the modes' widths. The values by axis within one grain include tunnelling.", "Tunnelling isn't calculated again for the mean values without four-phonon scattering and with one isotope of each element, but is held at 0.72 W/(m K).", "By the fitted force constants, the lowest optical mode at Γ is 179 cm⁻¹, moving the atoms mostly perpendicular to c, with 29% of its kinetic energy on Mg (13% on Mg2 and 11% on Mg1), 26% on V, 24% on O (13% on O2) and 21% on Ca; and the lowest mode of the waves that double the cell, at Z, is 106 cm⁻¹, moving the atoms mostly perpendicular to c, with 62% of its kinetic energy on Mg (33% on Mg3 and 15% on Mg2) and 38% on O (16% on O1 and 11% on O4). A mode can be low because its atoms are heavy, so these shares needn't show which atom is held most loosely.", "A separate calculation of its harmonic spectrum, by frozen waves, found no imaginary mode at its own wavevectors.", "The remaining notes are on the crystal's structure and ground state.", "Learned potentials relaxed some other structures of this formula and put them higher, and DFT didn't calculate them, so one may still be lower.", "The lowest calculated mixture of competing phases rests on the fitted energy of V, with which that metal's compounds are usually off by 0.1 eV for each of its atoms, and seldom by over 0.3. Alloys and other metal-rich compounds of V are left out in r²SCAN+U, and one of them might lower the mixture."]}, "run_times": {"this_property": ["Drawing of randomly displaced supercells: 3 s on 4 vCPUs (AMD EPYC).", "r²SCAN+U single point, 38 runs (spin-polarised): from 17 s (96 atoms, 4 k-points) to 86 s (128 atoms, 4 k-points) on 16 vCPUs, summing to 24 min.", "PBEsol+U single point, 2 runs (32 atoms, spin-polarised): 15 s (36 k-points) and 21 s (108 k-points) on 4 vCPUs (Intel Xeon).", "PBEsol+U relaxation (32 atoms, 36 k-points, spin-polarised, 5 steps): 13 s on 16 vCPUs (AMD EPYC).", "PBEsol+U single point with band energies, 3 runs (32 atoms, 108 k-points, spin-polarised): from 12 s (bands at 18 k-points) to 21 s (bands at 35 k-points) on 16 vCPUs (AMD EPYC), summing to 54 s.", "PBEsol+U DFPT permittivity and Born charges with their ground state (32 atoms, 64 k-points, further k-points of its own for the field's response, spin-polarised): 41 s on 16 vCPUs (AMD EPYC).", "phono3py and FourPhonon, phonon Boltzmann transport with three-phonon scattering and randomly sampled four-phonon processes, after a fit of force constants to given forces (16 atoms, 405 three-phonon q-points): 2.1 min on 16 vCPUs (Intel Xeon).", "Together these used 7.6 vCPU-hours."]}}